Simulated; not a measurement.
{"formula": "InTaO4", "space_group": "P2/c", "property": "the elastic constants, and the bulk, shear and Young's moduli, in a hybrid", "method": {"name": "small strains in a hybrid, starting from the crystal as relaxed in HSEsol", "program": "dft", "run_in": "HSEsol", "as_run": ["The DFT code strained the relaxed crystal in HSEsol. Its stresses are corrected for a coarse k-mesh by runs of r²SCAN."], "in_general": "The crystal is strained slightly along each independent direction, in the hybrid that relaxed it and its own magnetic order. Each cell's atoms are relaxed on a coarse k-mesh, and r²SCAN's change of stress on a fine one corrects for that, except in a magnetic or correlated insulator, or where a strain nearly closes r²SCAN's gap. The moduli are Hill's means at 0 K. The DFT code relaxes the crystal and each strained cell's atoms, and gives the stresses. Our own scripts combine them and fit the constants."}, "notes": ["The DFT code strained the relaxed crystal in HSEsol. Its stresses are corrected for a coarse k-mesh by runs of r²SCAN."], "values": {"bulk_modulus_in_GPa": 202, "shear_modulus_in_GPa": 80, "Young's_modulus_in_GPa": 212}, "structure": {"cell": {"a": 4.807, "b": 5.749, "c": 5.126, "beta": 91.27}, "sites": [["In", "2e", 0, 0.1769, 0.25], ["Ta", "2f", 0.5, 0.6733, 0.25], ["O", "4g", 0.2395, 0.1201, 0.5989], ["O", "4g", 0.2858, 0.397, 0.0642]], "relaxed_in": "HSEsol", "starting_structure": "a measured one from the Crystallography Open Database"}, "notes_on_the_results": {"notes": ["Elastic constants in GPa (atoms relaxed under strains of about 1%, x along a and y in the plane of a and b): C₁₁ = 289, C₁₂ = 169, C₁₃ = 168, C₂₂ = 280, C₂₃ = 126, C₃₃ = 329, C₄₄ = 82.7, C₅₅ = 103, C₆₆ = 81.9, C₁₅ = 4.2, C₂₅ = −5.9, C₃₅ = 22.3, C₄₆ = −10.0.", "A polycrystal, by Hill's mean: bulk modulus 202 GPa, shear modulus 80.1 GPa, Young's modulus 212 GPa, Poisson's ratio 0.32.", "Held at the hybrid's lattice and not its own, and with its atoms relaxed, r²SCAN gives a bulk modulus of 207 GPa and a shear modulus of 78.0 GPa."]}, "run_times": {"this_calculation": ["r²SCAN relaxation in a fixed cell for the elastic constants, 9 runs (12 atoms, 150 k-points): from 7 s to 28 s (both of those: 5 steps) on 16 vCPUs, summing to 2.4 min.", "HSEsol relaxation in a fixed cell for the elastic constants, 8 runs (12 atoms, 24 k-points): from 41 s (3 steps) to 3.8 min (5 steps) on 16 vCPUs, summing to 11 min.", "r²SCAN single point for the elastic constants, 16 runs (12 atoms): from 4 s (24 k-points) to 26 s (150 k-points) on 4 vCPUs, summing to 3.3 min.", "Together these used 3.8 vCPU-hours."]}}